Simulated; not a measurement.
{"formula": "Hf4CuN2", "space_group": "Cmcm", "property": "relaxed structure and formation energy", "method": {"name": "r²SCAN", "program": "dft", "known_error": "On compounds other than oxides and halides in our tests, it missed measured formation enthalpies by 0.06 eV per atom and volumes by 1.6% on average. Its competing phases and elements may have used any of our builds. Put on one zero, their energies agreed within 0.13 meV per atom in nine of ten, but about one magnetic run in fifty ended in another state."}, "notes": ["A learned potential took the relaxation's first steps, and DFT finished it. No distortion of lower symmetry was looked for, except any that an order of spins or orbitals brings, so the crystal may be unstable against one.", "The values with spin–orbit coupling rest on a further run, with no atom moved. All the others leave it out.", "The hull is built from a list of measured and predicted phases of these elements, in the same method. Most of those were relaxed by a learned potential and then loosely by DFT, which in a few left the potential's cell as it was.", "In our tests the cohesive energies of 22 transition metals missed by 0.4 eV per atom on average, and a compound carries its elements' errors in proportion.", "The states at the Fermi level are averaged over about 0.1 eV.", "A label such as Hf1 counts that element's sites, in the structure's order.", "The formation energy is relative to hcp Hf, fcc Cu and N₂ molecules.", "Our list of phases has no other structure of this formula, so none was compared."], "values": {"formation_energy_eV_per_atom": -1.232, "energy_above_hull_meV_per_atom": 0, "cohesive_energy_eV_per_atom": 6.79, "band_gap_eV": 0.0, "states_at_fermi_level_per_eV_per_atom": 0.36, "unenhanced_sommerfeld_coefficient_mJ_per_K2_per_mol_of_atoms": 0.84, "density_g_per_cm3": 13.06, "volume_Å3_per_atom": 14.63, "magnetic_order": "none", "formation_energy_with_spin_orbit_eV_per_atom": -1.232, "band_gap_with_spin_orbit_eV": 0.0, "states_at_fermi_level_with_spin_orbit_per_eV_per_atom": 0.36, "dimensions_of_bonding": 3, "is_polar": false, "nearest_neighbours_Å": {"Hf–N": 2.24, "Hf–Cu": 2.62}, "neighbours": {"Hf1": "4 N at 2.30 Å, 2 Cu at 3.13 Å and 12 Hf at 3.14 to 3.39 Å", "Hf2": "2 N at 2.27 Å (146° apart), 2 Cu at 2.62 Å and 10 Hf (4 at 3.11, 2 at 3.28 and 4 at 3.39 Å)", "Hf3": "3 N (2 at 2.24 and 1 at 2.25 Å), 2 Cu at 2.65 Å and 10 Hf at 3.00 to 3.30 Å", "Cu": "8 Hf (2 at 2.62, 4 at 2.65 and 2 at 3.13 Å)", "N": "6 Hf at 2.24 to 2.30 Å [NHf₆ octahedron, angles 84 to 96°]"}, "shortest_distances_of_other_pairs_Å": {"Cu–Cu": 3.28}, "lowest_mixture_of_other_formulas": [{"formula": "Hf3CuN", "space_group": "Cmcm", "share_of_atoms": 0.714, "formation_energy_eV_per_atom": -0.948, "structure_is_from": "Alexandria"}, {"formula": "HfN", "space_group": "P6_3/mmc", "share_of_atoms": 0.286, "formation_energy_eV_per_atom": -1.918, "structure_is_from": "OQMD"}], "energy_above_that_mixture_meV_per_atom": -7}, "structure": {"cell": {"a": 3.277, "b": 10.913, "c": 11.453}, "sites": [["Hf", "4a", 0, 0, 0], ["Hf", "4c", 0, 0.4281, 0.25], ["Hf", "8f", 0, 0.2635, 0.6092], ["Cu", "4c", 0, 0.1156, 0.25], ["N", "8f", 0, 0.3669, 0.0609]], "relaxed_in": "r²SCAN", "before_relaxation": {"source": "a calculated one from the Alexandria database", "space_group": "Cmcm", "cell": {"a": 3.287, "b": 10.951, "c": 11.508}, "sites": [["Hf", "4a", 0, 0, 0], ["Hf", "4c", 0, 0.4278, 0.25], ["Hf", "8f", 0, 0.2631, 0.6084], ["Cu", "4c", 0, 0.1157, 0.25], ["N", "8f", 0, 0.367, 0.0611]]}}, "notes_on_the_results": {"notes": ["Through its 4 N, Hf1 shares edges with 4 Hf, and corners with 12 Hf (Hf–N–Hf 93 to 177°). Through its 2 N, Hf2 shares corners with 10 Hf (Hf–N–Hf 87 to 167°). Through its 3 N, Hf3 shares edges with 3 Hf, and corners with 9 Hf (Hf–N–Hf 87 to 177°). That count leaves out Cu.", "The HfN in the mixture lies 39 meV per atom below a measured form, which is in space group Fm-3m (COD 1539063).", "The relaxed crystal is itself among the listed phases, one from Alexandria.", "No lower state came from starting with parallel spins."]}, "run_times": {"relaxation_and_ground_state": ["The learned potential PET-MAD, first guess at the structure, which DFT may not use (14 atoms): 18 s on 4 vCPUs (AMD EPYC).", "r²SCAN single point, 5 runs (14 atoms): from 13 s (225 k-points, light settings) to 68 s (450 k-points) on 4 vCPUs, summing to 3.5 min.", "r²SCAN relaxation (14 atoms, 192 k-points, 5 steps): 35 s on 4 vCPUs (AMD EPYC 9R45).", "r²SCAN single point with band energies (14 atoms, 240 k-points, bands at 206 k-points): 2.5 min on 4 vCPUs (Intel Xeon Platinum 8259CL).", "r²SCAN single point with density of states (14 atoms, 96 k-points, 768-point k-mesh for the density of states): 28 s on 4 vCPUs (Intel Xeon 6975P-C).", "r²SCAN+SOC single point with density of states (14 atoms, 96 k-points, 768-point k-mesh for the density of states): 44 s on 16 vCPUs (AMD EPYC).", "Together these used 41 vCPU-minutes."]}}